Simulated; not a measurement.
{"formula": "As2O3", "space_group": "P2_1/c", "property": "band gap under pressure", "method": {"name": "r²SCAN+rVV10, from cells of slightly less and more volume with the shape and atoms relaxed, at 0 K", "program": "dft", "known_error": "In our tests of r²SCAN on nine mostly stiff crystals without moments, the gap's dE/d ln V was on average 1.0 eV from the measured one and its dE/dP 7 meV per GPa, though a soft crystal's error per GPa can be many times that."}, "notes": ["Its molecules, chains or layers are only weakly bound to one another, so the modulus, and any slope per GPa, is rough.", "The remaining notes are on the crystal's structure and ground state.", "A real form can lie above another if it is made at high pressure or temperature. DFT can also misrank two forms, as r²SCAN puts rutile above anatase, and hcp Co above bcc.", "The gap in r²SCAN+rVV10 is typically 20 to 30% too narrow, by our tests."], "caution": "The crystal's structure or ground state is in some doubt; see the notes after the results.", "values": {"gap_slope_with_pressure_meV_per_GPa": -182, "gap_slope_with_log_volume_eV": 3.35, "least_direct_gap_slope_with_log_volume_eV": 2.64, "hydrostatic_bulk_modulus_GPa": 18.4}, "measured": ["The measured bulk modulus is 15.4 GPa, fitted together with its high-pressure forms, by compression (assessed by Guńka et al., CrystEngComm, 2021).", "A bulk modulus that is fitted to volumes under pressure depends on how fast the fit lets it rise with pressure, and can be off by several per cent. At room temperature it also tends to lie below its value at 0 K.", "Measured: bulk modulus 21 GPa (synchrotron powder diffraction in helium to 30 GPa)."], "structure": {"cell": {"a": 8.027, "b": 4.553, "c": 10.67, "beta": 124.91}, "sites": [["As", "4e", 0.0542, 0.2282, 0.3755], ["As", "4e", 0.4208, 0.673, 0.3057], ["O", "4e", 0.0958, 0.611, 0.8145], ["O", "4e", 0.1675, 0.6377, 0.1314], ["O", "4e", 0.4606, 0.0525, 0.2865]], "relaxed_in": "r²SCAN+rVV10", "starting_structure": "a measured one from the Crystallography Open Database"}, "ground_state": {"method": "r²SCAN+rVV10", "program": "dft", "energy_above_hull_meV_per_atom": 7, "band_gap_eV": 3.63, "magnetic_order": "none"}, "notes_on_the_results": {"notes": ["With 2% less and more volume (steps of 0.02 in ln V), and the shape and atoms relaxed, the pressure changes by +0.40 and −0.34 GPa, which is a bulk modulus of 18.4 GPa. Each 1% of volume changes a by 0.10%, b by 0.23% and c by 0.55%, and the angles too.", "The r²SCAN+rVV10 gap changes by −68 meV when squeezed and by +66 meV when stretched, so dE/d ln V is 3.35 eV and dE/dP is −181.7 meV per GPa.", "The least direct gap changes by −52 meV when squeezed and by +54 meV when stretched, so its dE/d ln V is 2.64 eV and its dE/dP is −143.4 meV per GPa.", "The remaining notes are on the crystal's structure and ground state.", "The crystal lies 7 meV per atom above another structure of this formula, a measured one (COD 9009693) in space group P2_1/c too but with its atoms arranged differently."]}, "run_times": {"this_property": ["r²SCAN+rVV10 relaxation in a fixed cell, 7 runs (20 atoms, 120 k-points): from 13 s (2 steps) to 93 s (6 steps) on 16 vCPUs (AMD EPYC), summing to 3.9 min.", "r²SCAN+rVV10 single point with band energies, 3 runs (20 atoms, 32 k-points): from 10 s (bands at 47 k-points) to 13 s (bands at 63 k-points) on 16 vCPUs (AMD EPYC), summing to 33 s.", "Together these used 71 vCPU-minutes."]}}